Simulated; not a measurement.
{"material": "amorphous SiO₂/largely crystalline HfO₂ with an oxide layer of 50% Pm and 50% Zr, at 3.6×10¹⁴ cations/cm²", "family": "thinner and thicker dipole layers between amorphous silica and largely crystalline hafnia", "design": {"dopant": "Pm", "codopant": "Zr", "share": 50, "cations": 4}, "added_cations_1e14_per_cm2": {"Pm": 1.81, "Zr": 1.81}, "method": "Learned potentials made this structure. NEP89 quenched the two films, and PET-MAD relaxed them, and then, with every mass set to 25 u, melted the middle of the stack at 5000 K, held it at 3200 K for 4.5 ps, cooled it to 1400 K in 9 ps and then to 100 K, and relaxed it. r²SCAN in our DFT code at 500 eV (PAW, Γ point, dipole correction) then relaxed it for up to 12 steps, towards 0.12 eV/Å. Atoms tagged 0 stayed where the potentials put them, and those tagged 2 moved as one body. The undoped stacks' and crystalline oxides' values were calculated beforehand in our DFT code, with the same PAW files. A threshold shift is the vacuum step of a blank, which is the same stack with a layer of HfO₂, less this stack's. The learned potential is poor for open 4f shells, so it melted La in place of Pm, and only the DFT relaxation tells the two apart. There Pm is trivalent, with its 4f electrons held in the core, so their levels are left out of the gap. The blank's layer has as many cations as this one. What HSE06 adds to the blank is taken from a blank with eight. No cell was tested for whether bonds still join the silica to the hafnia.", "check_against_measurements": "At this dose the method failed its check. With La, Al and Y, mean shifts from the blank were 0.165 V off, where predicting no shift gives 0.166, though the three came out in the measured order. From the stack with no layer, which wasn't the check's zero, they were 0.05 V off. The measured values were interpolated or scaled from other doses, and the other elements and quantities are unchecked at this one. No measured shift was compared for Pm. No measured shift was compared for Zr.", "limits": "There is no silicon channel, gate metal or fixed charge, and the layer was put at the interface by hand. The potentials have no explicit long-range electrostatics. PET-MAD's energies favour large dipoles more than r²SCAN's do, so it probably exaggerates differences between layers. The slab's free faces can set its gap. The melt's height is fixed by an assumed volume for each oxide, which the added thickness mostly repeats.", "note": "This is one small glass. Its step scatters from glass to glass by 0.6 to 1.2 V, depending on the layer, so only the mean of many is a prediction. A state's shares are as our DFT code divides it among the atoms, and another division would give other shares.", "caution": "Some of these results are doubtful; see the notes after them.", "zero_of_the_shifts": "The blank only adds HfO₂ to HfO₂, which should shift nothing, yet its vacuum step lies 0.21 ± 0.05 V from that of the stack with no layer, for an unknown cause. So the zero of these shifts is unsure by about that much, and those from the blank were mostly more negative than the measured ones.", "threshold_shift_of_all_cells_V": {"mean": -0.258, "standard_error": 0.069, "cells": 127, "mean_from_the_stack_with_no_layer": -0.045}, "r2SCAN": {"vacuum_step_hafnia_less_silica_eV": -0.591, "slab_gap_eV": 3.698, "highest_filled_state_shares": {"O": 0.96, "Si": 0.0, "Hf": 0.04, "Pm": 0.0, "Zr": 0.0}, "lowest_empty_state_shares": {"O": 0.35, "Si": 0.01, "Hf": 0.32, "Pm": 0.0, "Zr": 0.32}, "threshold_shift_V": -0.783, "largest_force_left_eV_per_angstrom": 0.063, "dopants": {"Pm": {"effective_coordination_number": 4.92, "oxygen_bond_angstrom": 2.334, "share_of_its_oxygens_on_Si": 0.67, "share_of_its_oxygens_on_Hf": 0.44}, "Zr": {"effective_coordination_number": 5.28, "oxygen_bond_angstrom": 2.08, "share_of_its_oxygens_on_Si": 0.3, "share_of_its_oxygens_on_Hf": 0.8}}, "Si_O_Si_bridges": 39, "oxygens_on_one_Si": 18, "O_O_bonds": 0}, "structure_from_the_learned_potentials": {"cell_angstrom": [10.5, 10.5, 28.0], "elements": "O O O O Si O Si O O O O O Si O O Si Si Si O Si Si O O O Si O Si O O Si O O O Si O O O O O Si Si O O Si O O O O O Si Si O O O O O O Si Si O Si O O O Si Si O O Si O O Si O Hf Hf O O O O O O O O O O O O Hf O O Hf Hf O O O Hf Hf O O Hf O Hf Hf O Hf Hf Hf Hf O O Hf O Hf O O O O O O O O O O Hf O O O O Hf Hf Hf Hf O O O O Hf O Hf O O Hf O O O Pm O Zr O O O O O Zr Pm", "tags": "01001111001000010100011011110001001000001110110010001011111100011010110121211222221112211222122211121112112111222212111121112122211212222221211111111111111", "positions_angstrom": [[7.958, 3.794, 7.658], [6.247, 8.681, 10.03], [5.118, 6.359, 5.358], [9.864, 5.05, 6.107], [2.961, 9.532, 9.691], [0.809, 2.76, 9.722], [9.837, 3.1, 12.209], [3.618, 6.474, 16.363], [9.252, 0.925, 7.81], [0.346, 1.408, 5.677], [6.194, 1.902, 11.592], [6.62, 9.999, 7.672], [1.799, 3.466, 8.621], [5.679, 4.941, 7.447], [5.818, 0.955, 5.499], [0.419, 6.005, 11.74], [1.825, 1.175, 6.354], [3.767, 7.737, 15.318], [1.164, 7.209, 6.565], [4.845, 2.131, 6.05], [5.746, 4.946, 5.814], [6.366, 3.784, 9.759], [8.713, 2.395, 11.302], [1.703, 10.051, 6.36], [0.892, 1.335, 10.5], [3.239, 8.315, 10.668], [6.807, 7.569, 11.013], [6.942, 4.225, 12.568], [5.318, 7.782, 7.688], [0.31, 5.913, 7.139], [3.46, 8.271, 6.013], [6.13, 5.994, 16.706], [8.858, 8.914, 8.839], [5.643, 9.071, 8.621], [4.609, 4.187, 11.699], [2.117, 8.838, 8.438], [7.311, 4.863, 5.35], [4.976, 3.59, 5.298], [1.847, 2.175, 7.642], [2.095, 8.552, 6.84], [9.358, 7.428, 9.459], [6.318, 3.328, 16.095], [7.653, 0.551, 9.859], [9.296, 1.217, 6.18], [7.112, 8.179, 12.482], [3.141, 3.947, 9.307], [4.357, 10.012, 8.939], [9.771, 6.56, 8.164], [8.047, 6.87, 10.258], [6.4, 3.652, 8.131], [5.002, 7.804, 6.088], [8.697, 2.614, 5.604], [0.051, 7.104, 10.543], [8.28, 0.032, 5.631], [10.22, 0.29, 10.129], [8.09, 0.048, 12.391], [10.134, 4.569, 11.597], [8.984, 0.022, 9.108], [7.636, 1.192, 11.336], [1.993, 5.593, 11.697], [6.719, 10.214, 6.035], [3.318, 1.574, 5.776], [5.481, 2.404, 7.56], [0.677, 2.032, 12.038], [7.346, 9.511, 13.401], [8.514, 4.124, 6.162], [2.247, 0.422, 10.315], [6.064, 8.851, 5.41], [6.069, 3.522, 11.361], [5.656, 6.495, 11.361], [1.253, 4.799, 7.872], [10.384, 0.809, 15.996], [6.304, 2.397, 20.878], [0.877, 9.598, 18.522], [7.769, 2.394, 22.271], [7.696, 1.382, 17.675], [10.427, 2.101, 17.054], [1.051, 5.897, 20.882], [1.052, 9.401, 20.878], [1.054, 2.4, 20.888], [9.027, 9.41, 20.681], [3.815, 7.651, 22.637], [10.355, 0.709, 19.114], [3.966, 9.219, 16.027], [10.286, 4.172, 18.967], [6.622, 4.142, 22.7], [3.778, 9.411, 20.682], [3.364, 0.878, 15.674], [2.759, 9.982, 18.114], [3.814, 4.149, 22.648], [5.191, 7.645, 21.172], [7.774, 5.894, 22.27], [4.473, 4.645, 14.334], [1.377, 7.65, 22.69], [9.03, 2.398, 20.689], [5.185, 0.647, 21.17], [5.73, 5.779, 13.298], [6.632, 8.991, 16.975], [9.743, 7.018, 16.125], [10.436, 0.65, 21.173], [1.359, 4.47, 14.488], [6.446, 5.811, 18.658], [4.737, 9.437, 18.147], [6.627, 7.645, 22.696], [4.511, 4.697, 16.347], [7.104, 0.138, 15.953], [7.774, 9.399, 22.267], [6.001, 2.392, 18.059], [1.29, 1.278, 15.264], [5.322, 0.645, 19.043], [2.524, 5.897, 22.267], [6.301, 9.396, 20.882], [2.522, 2.398, 22.276], [9.061, 4.149, 22.644], [1.168, 5.428, 16.916], [1.37, 0.647, 22.699], [5.22, 0.946, 16.608], [7.46, 3.798, 18.734], [3.079, 3.029, 16.43], [4.998, 4.253, 18.416], [9.061, 0.646, 22.645], [8.136, 6.687, 18.05], [5.016, 7.393, 14.327], [10.053, 6.0, 18.046], [6.618, 0.647, 22.696], [8.918, 0.898, 15.332], [3.812, 0.65, 22.644], [1.373, 4.151, 22.702], [10.439, 7.65, 21.168], [9.136, 2.516, 18.624], [1.101, 3.571, 16.23], [10.438, 4.146, 21.176], [9.281, 4.314, 16.354], [9.028, 5.9, 20.684], [9.066, 7.651, 22.638], [3.781, 5.895, 20.684], [2.523, 9.402, 22.266], [3.779, 2.402, 20.69], [5.186, 4.143, 21.175], [10.492, 6.638, 13.171], [6.302, 5.893, 20.885], [7.98, 3.927, 14.983], [5.329, 7.602, 18.978], [6.243, 10.43, 14.152], [8.07, 8.902, 14.752], [2.846, 3.317, 12.929], [7.441, 5.831, 14.525], [0.84, 6.48, 14.935], [2.286, 7.772, 14.628], [9.367, 3.187, 13.743], [3.721, 1.5, 13.977], [0.131, 9.882, 16.708], [0.268, 7.68, 18.912], [7.676, 7.315, 16.057], [3.599, 6.042, 10.127]]}, "structure_after_r2SCAN": {"cell_angstrom": [10.5, 10.5, 28.0], "elements": "O O O O Si O Si O O O O O Si O O Si Si Si O Si Si O O O Si O Si O O Si O O O Si O O O O O Si Si O O Si O O O O O Si Si O O O O O O Si Si O Si O O O Si Si O O Si O O Si O Hf Hf O O O O O O O O O O O O Hf O O Hf Hf O O O Hf Hf O O Hf O Hf Hf O Hf Hf Hf Hf O O Hf O Hf O O O O O O O O O O Hf O O O O Hf Hf Hf Hf O O O O Hf O Hf O O Hf O O O Pm O Zr O O O O O Zr Pm", "tags": "01001111001000010100011011110001001000001110110010001011111100011010110121211222221112211222122211121112112111222212111121112122211212222221211111111111111", "positions_angstrom": [[7.958, 3.794, 7.658], [6.258, 8.694, 10.03], [5.118, 6.359, 5.358], [9.864, 5.05, 6.107], [2.981, 9.487, 9.691], [0.866, 2.735, 9.747], [9.856, 3.07, 12.202], [3.606, 6.484, 16.255], [9.252, 0.925, 7.81], [0.346, 1.408, 5.677], [6.193, 1.869, 11.572], [6.62, 9.999, 7.672], [1.799, 3.466, 8.621], [5.679, 4.941, 7.447], [5.818, 0.955, 5.499], [0.396, 5.964, 11.721], [1.825, 1.175, 6.354], [3.732, 7.754, 15.215], [1.164, 7.209, 6.565], [4.845, 2.131, 6.05], [5.746, 4.946, 5.814], [6.378, 3.766, 9.754], [8.733, 2.337, 11.323], [1.703, 10.051, 6.36], [0.931, 1.303, 10.521], [3.286, 8.227, 10.603], [6.789, 7.522, 10.952], [6.909, 4.193, 12.548], [5.318, 7.782, 7.688], [0.31, 5.913, 7.139], [3.46, 8.271, 6.013], [6.104, 5.997, 16.632], [8.858, 8.914, 8.839], [5.643, 9.071, 8.621], [4.566, 4.128, 11.633], [2.117, 8.838, 8.438], [7.311, 4.863, 5.35], [4.976, 3.59, 5.298], [1.847, 2.175, 7.642], [2.095, 8.552, 6.84], [9.356, 7.424, 9.45], [6.295, 3.366, 16.001], [7.659, 0.562, 9.826], [9.296, 1.217, 6.18], [7.076, 8.073, 12.451], [3.164, 3.977, 9.236], [4.357, 10.012, 8.939], [9.771, 6.56, 8.164], [8.033, 6.84, 10.202], [6.4, 3.652, 8.131], [5.002, 7.804, 6.088], [8.697, 2.614, 5.604], [0.034, 7.087, 10.549], [8.28, 0.032, 5.631], [10.239, 0.286, 10.127], [8.06, -0.043, 12.319], [10.115, 4.532, 11.552], [8.998, 0.022, 9.108], [7.632, 1.158, 11.318], [1.973, 5.54, 11.681], [6.719, 10.214, 6.035], [3.318, 1.574, 5.776], [5.481, 2.404, 7.56], [0.721, 2.034, 12.05], [7.316, 9.432, 13.338], [8.514, 4.124, 6.162], [2.261, 0.36, 10.348], [6.064, 8.851, 5.41], [6.044, 3.483, 11.341], [5.648, 6.426, 11.265], [1.253, 4.799, 7.872], [10.4, 0.736, 15.861], [6.32, 2.324, 20.755], [0.849, 9.511, 18.417], [7.785, 2.322, 22.147], [7.687, 1.35, 17.544], [10.402, 2.043, 16.905], [1.067, 5.824, 20.758], [1.068, 9.329, 20.754], [1.07, 2.328, 20.764], [9.043, 9.338, 20.557], [3.831, 7.578, 22.514], [10.362, 0.655, 18.986], [3.97, 9.222, 15.93], [10.318, 4.074, 18.838], [6.638, 4.07, 22.577], [3.794, 9.339, 20.558], [3.404, 0.889, 15.506], [2.734, 9.825, 18.063], [3.83, 4.076, 22.524], [5.207, 7.573, 21.048], [7.79, 5.821, 22.146], [4.451, 4.678, 14.246], [1.393, 7.577, 22.567], [9.046, 2.325, 20.565], [5.201, 0.575, 21.047], [5.751, 5.809, 13.253], [6.625, 8.966, 16.91], [9.74, 6.982, 16.07], [10.452, 0.577, 21.049], [1.364, 4.43, 14.424], [6.457, 5.732, 18.572], [4.713, 9.341, 18.082], [6.643, 7.572, 22.573], [4.496, 4.69, 16.267], [7.096, 0.097, 15.867], [7.79, 9.326, 22.144], [5.983, 2.34, 17.956], [1.322, 1.196, 15.16], [5.318, 0.572, 18.906], [2.54, 5.824, 22.144], [6.317, 9.324, 20.758], [2.538, 2.326, 22.152], [9.077, 4.076, 22.521], [1.172, 5.387, 16.833], [1.386, 0.574, 22.576], [5.244, 0.987, 16.451], [7.466, 3.749, 18.626], [3.08, 3.01, 16.321], [4.986, 4.194, 18.317], [9.077, 0.574, 22.522], [8.125, 6.643, 17.988], [4.953, 7.41, 14.194], [10.028, 5.92, 17.967], [6.634, 0.575, 22.573], [8.924, 0.808, 15.211], [3.828, 0.577, 22.52], [1.389, 4.078, 22.578], [10.455, 7.577, 21.045], [9.143, 2.441, 18.506], [1.102, 3.529, 16.168], [10.454, 4.074, 21.053], [9.259, 4.323, 16.301], [9.044, 5.827, 20.561], [9.082, 7.578, 22.514], [3.797, 5.822, 20.561], [2.539, 9.329, 22.142], [3.795, 2.329, 20.566], [5.202, 4.071, 21.052], [10.467, 6.573, 13.155], [6.318, 5.82, 20.762], [7.967, 3.937, 14.923], [5.327, 7.528, 18.883], [6.204, 10.346, 14.071], [8.056, 8.844, 14.68], [2.835, 3.402, 12.924], [7.433, 5.838, 14.47], [0.85, 6.458, 14.906], [2.249, 7.792, 14.536], [9.389, 3.172, 13.733], [3.719, 1.561, 13.824], [0.136, 9.82, 16.598], [0.254, 7.599, 18.81], [7.676, 7.298, 16.023], [3.605, 5.96, 10.207]]}, "notes_on_the_results": {"known_limit": "Where our DFT code holds a lanthanide's 4f shell in the core, it uses pslibrary's PAW files with an added f projector. That projector was set by agreement with VASP, so a repeat in VASP isn't wholly independent. "}, "run_times": ["melt and quench of 2 cells with the learned potential PET-MAD, 64 runs (155 atoms): 2,363 to 4,359 s each on 4 vCPUs (AMD EPYC, Intel Xeon).", "r²SCAN relaxation in our DFT code, 127 runs (155 atoms): 109 to 729 s each on 16 vCPUs (AMD EPYC, Intel Xeon).", "HSE06 single point in our DFT code, 4 runs (155 atoms): 402 to 594 s each on 16 vCPUs (AMD EPYC)."]}